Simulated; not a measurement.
{"formula": "BeSnP2", "space_group": "I-42d", "property": "point defect", "of": {"defect": "Sn on Be's site"}, "method": {"name": "HSE06 supercell at one k-point, with the atoms held where r²SCAN left them after a search in PBEsol, and corrected for its size", "program": "VASP 6.6.1, with our DFT code for the band gap and the permittivities, and pydefect 0.10.1 for the correction", "known_error": "This sort of defect wasn't checked systematically, but donors' levels deeper than 0.1 eV were 0.3 eV from measured ones on average, and anion vacancies' 0.5 eV."}, "notes": ["Charges from +2 to 0 were calculated, in a supercell of 48 atoms whose images lie 10.1 Å apart. There, at one mean-value k-point, away from Γ, VASP relaxed eight defect structures with PBEsol, and then, with r²SCAN, the best at each charge that the defect held. A relaxation stops, often at its first step in the second functional, once it is predicted to gain under 4 meV more in the first or 8 meV in the second, and that gain is counted. One that runs out of steps may have up to 50 meV left. The size correction (after Kumagai and Oba) uses a static permittivity of 11.7 to 11.8 by axis.", "Only the nearest neighbours are listed, so longer bonds may be left out.", "A shallow level's depth isn't the hybrid's own, since the model takes its mass and permittivity from the study in r²SCAN.", "The remaining notes are on the crystal's structure and ground state.", "The gap in r²SCAN is typically 20 to 30% too narrow, by our tests."], "caution": "Some of these results are doubtful; see the notes after them.", "structure": {"cell": {"a": 5.408, "c": 10.874}, "sites": [["Be", "4a", 0, 0, 0], ["Sn", "4b", 0, 0, 0.5], ["P", "8d", 0.1986, 0.25, 0.125]], "relaxed_in": "r²SCAN", "starting_structure": "a calculated one from the Materials Project"}, "values": {"host_band_gap_eV": 1.64, "stable_charges": [2, 1, 0], "further_charges_may_be_stable": true, "transition_levels": [{"charges": "+2/+1", "above_valence_band_eV": 1.5, "below_conduction_band_eV": 0.14, "kind": "shallow donor"}, {"charges": "+1/0", "above_valence_band_eV": 1.61, "below_conduction_band_eV": 0.04, "kind": "shallow donor"}]}, "ground_state": {"method": "r²SCAN", "program": "our DFT code", "energy_above_hull_meV_per_atom": 5, "magnetic_order": "none"}, "notes_on_the_results": {"notes": ["VASP then ran HSE06 on two of the defect's structures and on the perfect cell, with the atoms held. Those are the states that were stable in r²SCAN or might become so, and the hybrid hasn't tested any other charge. The valence-band top is the perfect cell's highest level, moved by r²SCAN's step from its k-point to the true top, and the gap of 1.6 eV is HSE06's by our DFT code. These values leave out spin–orbit coupling, which narrows the ground state's gap by 0.03 eV.", "As the Fermi level rises through the gap, the defect's charge goes from +2 to +1, then 0. (+2/+1) is shallow: no deeper state of its electron was found, and a hydrogen-like model with a calculated band mass of 0.35 free-electron masses binds it by roughly 0.14 eV. (+1/0) is shallow: no deeper state of its electron was found, and a hydrogen-like model with a calculated band mass of 0.35 free-electron masses binds it by roughly 0.035 eV. No negative state was found to be stable in the gap.", "Counting from the valence-band top, the study from r²SCAN's energies, in the same gap, has (+2/+1) shallow, about 0.14 eV from the conduction-band bottom by a hydrogen-like model; (+1/0) shallow, about 0.035 eV from the conduction-band bottom by a hydrogen-like model.", "At a charge of +2, it has 4 P at 2.48 Å, where Be had 4 P at 2.20 Å.", "In HSE06 some of the charge is in a band at a charge of +1, so that state is left out.", "No run was made at a negative charge, since the search stops where PBEsol shows no level of the defect's own for more electrons, so such a state isn't ruled out.", "These further numbers aren't settled. A state at a charge of +1 isn't counted, since some of the charge is in a band. If it is counted, then by HSE06's own states, at +2 and +1, (+2/+1) lies 0.51 eV below the conduction-band bottom. The energy of so spread an electron depends on the cell. At its one k-point, the perfect crystal's lowest empty level lies 0.11 eV above the conduction-band bottom, and the electron gains up to 0.14 eV by exchange with itself."]}, "run_times": {"this_property": ["Our DFT code, r²SCAN single point (8 atoms, 75 k-points): 6 s on 4 vCPUs (Intel Xeon Platinum 8488C).", "Our DFT code, HSE06 single point with band energies (8 atoms, 5×5×5 k-mesh, bands at 3 k-points): 62 s on 16 vCPUs (AMD EPYC).", "Our DFT code, r²SCAN single point with band energies (8 atoms, 147 k-points, bands at 4 k-points): 7 s on 4 vCPUs (AMD EPYC).", "Our DFT code, r²SCAN DFPT Γ-point phonons, permittivity and Born charges with their ground state (8 atoms, 147 k-points, 8×8×8 k-mesh for the density and further k-points of its own for the field's response): 29 s on 16 vCPUs (AMD EPYC).", "pydefect, finite-size charge corrections, 7 runs: 2 to 3 s each on 4 vCPUs, summing to 17 s.", "Its runs, timed or not, include those on the perfect crystal, and the semilocal search for the defect's structures."]}}